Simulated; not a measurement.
{"formula": "Al2SbP", "space_group": "P-4m2", "property": "band gap under pressure", "method": {"name": "r²SCAN+rVV10, from cells of slightly less and more volume with the shape and atoms relaxed, at 0 K", "program": "dft", "known_error": "In our tests of r²SCAN on nine mostly stiff crystals without moments, the gap's dE/d ln V was on average 1.0 eV from the measured one and its dE/dP 7 meV per GPa, though a soft crystal's error per GPa can be many times that."}, "notes": ["The slopes leave out spin–orbit coupling, which can change them.", "The remaining notes are on the crystal's structure and ground state.", "Without spin–orbit coupling, a narrow gap in r²SCAN+rVV10 of a compound of Sb, Te, Hg or Tl can be too wide as well as too narrow.", "With spin–orbit coupling a gap in r²SCAN+rVV10 is usually too narrow, so it needn't be nearer the real one than the gap without."], "caution": "Some of these results are doubtful; see the notes after them.", "values": {"gap_slope_with_pressure_meV_per_GPa": null, "gap_slope_with_log_volume_eV": null, "least_direct_gap_slope_with_log_volume_eV": 0.9, "hydrostatic_bulk_modulus_GPa": 71.5}, "structure": {"cell": {"a": 4.101, "c": 5.823}, "sites": [["Al", "2g", 0, 0.5, 0.2778], ["Sb", "1a", 0, 0, 0], ["P", "1c", 0.5, 0.5, 0.5]], "relaxed_in": "r²SCAN+rVV10", "starting_structure": "a calculated one from the Alexandria database"}, "ground_state": {"method": "r²SCAN+rVV10", "program": "dft", "energy_above_hull_meV_per_atom": 75, "band_gap_eV": 0.9, "band_gap_with_spin_orbit_eV": 0.73, "magnetic_order": "none"}, "notes_on_the_results": {"notes": ["With 2% less and more volume (steps of 0.02 in ln V), and the shape and atoms relaxed, the pressure changes by +1.49 and −1.37 GPa, which is a bulk modulus of 71.5 GPa. Each 1% of volume changes a by 0.34% and c by 0.33%.", "The r²SCAN+rVV10 gap changes by −53 meV when squeezed and by +41 meV when stretched. Those make no single slope, as the bottom of the conduction bands moves to another k-point when stretched. The squeezed side alone gives a dE/d ln V of 2.67 eV and the stretched side 2.07, and neither counts as a result.", "The least direct gap changes by −20 meV when squeezed and by +16 meV when stretched, so its dE/d ln V is 0.90 eV and its dE/dP is −12.5 meV per GPa.", "A slope of under 1 eV in the volume is within the method's error, so even its sign is unsure."]}, "run_times": {"this_property": ["r²SCAN+rVV10 relaxation in a fixed cell, 5 runs (4 atoms, 392 k-points): from 8 s (1 step) to 13 s (3 steps) on 4 vCPUs (AMD EPYC), summing to 52 s.", "r²SCAN+rVV10 single point with band energies, 3 runs (4 atoms, bands at 64 k-points): from 7 s (256 k-points) to 8 s (216 k-points) on 4 vCPUs (AMD EPYC), summing to 23 s.", "Together these used 5.0 vCPU-minutes."]}}